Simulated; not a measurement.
{"formula": "Pd5Pt5Au2", "space_group": "P-1", "property": "plasma frequency and Fermi velocity", "method": {"name": "r²SCAN", "program": "The DFT code and BoltzTraP2 26.3.1", "known_error": "In our tests on 28 metals, its plasma frequencies missed the measured ones by 13% in the median and were mostly too high, most of all in the magnets Fe and FeSn, at 1.7 and 2.6 times the measured."}, "notes": ["The sums over the Fermi surface are at 300 K, without spin–orbit coupling. The plasma frequency is Drude's, unscreened. All electrons are taken to have one mean free path λ, which isn't calculated. Correlations that make electrons heavier are left out.", "These are the figures of the magnetic order that is given, and can change much with that order."], "caution": "Some of these results are doubtful; see the notes after them.", "structure": {"cell": {"a": 4.853, "b": 4.847, "c": 9.247, "alpha": 94.29, "beta": 95.5, "gamma": 119.92}, "sites": [["Pd", "1a", 0, 0, 0], ["Pd", "2i", 0.1614, 0.8293, 0.5006], ["Pd", "2i", 0.2518, 0.2512, 0.7493], ["Pt", "1h", 0.5, 0.5, 0.5], ["Pt", "2i", 0.0862, 0.4182, 0.2504], ["Pt", "2i", 0.3279, 0.6616, 0.0004], ["Au", "2i", 0.4175, 0.0839, 0.2511]], "relaxed_in": "r²SCAN", "starting_structure": "a calculated one from the Alexandria database"}, "values": {"plasma_frequency_eV": 4.92, "rms_fermi_velocity_1e5_m_per_s": 3.21, "resistivity_times_mean_free_path_1e-16_ohm_m2": 8.0, "lowest_plasma_frequency_eV": 4.4, "highest_plasma_frequency_eV": 5.22, "resistivity_times_mean_free_path_along_best_axis_1e-16_ohm_m2": 7.28, "resistivity_times_mean_free_path_along_worst_axis_1e-16_ohm_m2": 9.09, "spin_polarisation_of_current_percent": 9}, "ground_state": {"method": "r²SCAN", "program": "dft", "energy_above_hull_meV_per_atom": 55, "magnetic_order": "ferromagnetic", "kind_of_order_is_decided_in_this_method": false}, "notes_on_the_results": {"notes": ["The plasma frequency is 5.22 eV at 15° from a, 5.10 at 14° from the normal to the ac plane and 4.40 at 6° from the normal to the ab plane, with a root mean square of 4.92.", "The resistivity times λ is 7.28 × 10⁻¹⁶ Ω m² at 13° from the normal to the bc plane, 7.83 at 12° from b and 9.09 at 6° from the normal to the ab plane, with a harmonic mean of 8.00.", "The mean plasma frequency is 3.63 eV for the majority spin and 3.32 eV for the minority spin, which add in squares. In these sums the two spins have 0.57 and 0.81 states per eV and atom, with root-mean-square velocities of 3.69 and 2.83 × 10⁵ m/s. With one relaxation time, the current's spin polarisation is 9%, in favour of the majority spin.", "These figures aren't quite converged: between the two densest k-meshes that were used, the lowest, the middle and the highest plasma frequency differ by 0.21, 0.17 and 0.18 eV, and their root mean square by 4%.", "A check of the slopes at some points suggests that the interpolation makes the plasma frequency about 4% too low.", "The remaining notes are on the crystal's structure and ground state.", "The magnetic order is undecided, since the lowest states are too close to rank with confidence. DFT often gives a metal weak moments that the real one lacks, so this one's may not be real.", "The moments vanish in a run with spin–orbit coupling, so the magnetic order that is given may exist only without it."]}, "run_times": {"this_property": ["r²SCAN single point with band energies, 64 runs (12 atoms, 500 k-points, spin-polarised): from 46 s (bands at 325 k-points) to 3.8 min (bands at 361 k-points) on 16 vCPUs, summing to 1.8 h.", "BoltzTraP2, band interpolation and Boltzmann transport, 3 runs (12 atoms): from 21 s (29 bands, 221 irreducible k-points) to 35 s (30 bands, 1,625 irreducible k-points) on 4 vCPUs (AMD EPYC), summing to 85 s.", "BoltzTraP2, band interpolation and Boltzmann transport, 2 runs (12 atoms, 31 bands): 75 s (4,739 irreducible k-points) and 11 min (13,720 irreducible k-points) on 32 vCPUs (AMD EPYC).", "Together these used 35 vCPU-hours."]}}